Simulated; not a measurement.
{"formula": "La3IrPt2Sn3", "space_group": "P-62m", "property": "Bader charges", "method": {"name": "r²SCAN, with Bader's analysis of the density", "program": "our DFT code", "known_error": "In our tests on over 100 crystals, our DFT code's and VASP's mean charges of an element differed by 0.01 e in the median, and by about 0.3 e at most, in perchlorates, where our DFT code's match a calculation with all the electrons."}, "notes": ["A Bader charge is not an oxidation state: in a salt it's usually smaller, and in an alloy it also counts how the atoms share the space.", "Our own script averages the atoms' charges, and gives any maximum of the density on a bond between two like atoms of a non-metal or metalloid to those atoms.", "Electrons between the atoms, as in an electride, count as an atom's unless the density has a maximum there.", "The values leave out spin–orbit coupling."], "values": {"mean_charges_e": {"La": 1.52, "Ir": -1.46, "Pt": -1.56, "Sn": 0.01}, "mean_basin_volumes_Å3": {"La": 21.2, "Ir": 24.5, "Pt": 27.6, "Sn": 23.1}}, "structure": {"cell": {"a": 7.663, "c": 4.184}, "sites": [["La", "3f", 0.4133, 0, 0], ["Ir", "1a", 0, 0, 0], ["Pt", "2d", "1/3", "2/3", 0.5], ["Sn", "3g", 0.7563, 0, 0.5]], "relaxed_in": "r²SCAN", "starting_structure": "a calculated one from the Open Quantum Materials Database"}, "ground_state": {"method": "r²SCAN", "program": "our DFT code", "energy_above_hull_meV_per_atom": 0, "magnetic_order": "none"}, "run_times": {"this_property": ["Our DFT code, r²SCAN single point with Bader charges (9 atoms, 588 k-points): 43 s on 4 vCPUs (AMD EPYC)."]}}